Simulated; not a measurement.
{"formula": "Fe3Sn2", "space_group": "R-3m", "property": "sound speeds, the Debye temperature, and rough estimates of the thermal conductivity", "method": {"name": "Christoffel's equation for sound, starting from the crystal as relaxed in revPBE", "program": "dft", "run_in": "revPBE", "by_quantity": ["Debye temperature, longitudinal speed of sound, transverse speed of sound: revPBE, from the elastic constants"], "in_general": "The elastic constants, from strained cells in the ground state's own method, give the speeds and the Debye temperature. Cahill's model gives the conductivity of a glass, and Slack's formula a rough one for the crystal, with no scattering calculated and the anharmonicity guessed from Poisson's ratio. In our test on 51 measured crystals, with r²SCAN's elastic constants, Slack's was typically off by a factor of 2.6, either way. The ground state's own program gives the stresses. Our own scripts fit the elastic constants to them, and apply the published formulas."}, "structure": {"cell": {"a": 5.365, "c": 19.979}, "sites": [["Fe", "18h", 0.1592, 0.8408, 0.4473], ["Sn", "6c", 0, 0, 0.105], ["Sn", "6c", 0, 0, 0.3305]], "relaxed_in": "revPBE", "starting_structure": "a calculated one from the Materials Project"}, "values": {"longitudinal_sound_speed_of_a_polycrystal_in_km/s": 4.59, "shear_sound_speed_of_a_polycrystal_in_km/s": 2.61, "Debye_mean_of_the_sound_speeds_in_km/s": 2.89, "highest_sound_speed_in_any_direction_in_km/s": 4.83, "lowest_sound_speed_in_any_direction_in_km/s": 2.36, "acoustic_impedance_of_a_polycrystal_in_MRayl": 37.2, "Debye_temperature_from_the_elastic_constants_in_K": 338, "least_lattice_thermal_conductivity_at_300_K_by_Cahill's_model_in_W/(m_K)": 0.77, "lattice_thermal_conductivity_at_300_K_by_Slack's_formula_in_W/(m_K)": null}, "notes_on_the_results": {"notes": ["Sound, from the elastic constants by the DFT code's revPBE: in a polycrystal 4.59 km/s lengthwise and 2.61 in shear, from a bulk modulus of 96.9 GPa, a shear modulus of 55.2 GPa and a density of 8.10 g/cm³. Its acoustic impedance is 37.2 MRayl.", "The three waves' speeds in km/s are 4.78, 2.74 and 2.36 along a; 4.53, 2.56 and 2.56 along c. Over all directions they range from 2.36 to 4.83.", "Debye temperature: 338 K, from a mean speed of 2.89 km/s, which is over the single crystal's directions and weights the slowest waves most.", "Cahill's model gives 0.77 W/(m K) at 300 K for the conductivity that its lattice would have as a glass, which is roughly the least that it could have.", "In revPBE it is a metal, whose electrons carry and scatter heat, so Slack's estimate is left out."]}, "run_times": {"this_calculation": ["revPBE relaxation in a fixed cell for the elastic constants, 5 runs (10 atoms, 13×13×13 k-mesh, spin-polarised): from 82 s (3 steps) to 13 min (5 steps) on 16 vCPUs, summing to 35 min."]}}